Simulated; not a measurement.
{"formula": "ZrRh", "space_group": "Cmcm", "property": "electric field gradients and quadrupole couplings", "method": {"name": "r²SCAN", "program": "dft", "known_error": "In our tests on 74 crystals, 83 quadrupole couplings of various elements lay typically 10% from the measured ones, and within 25% four times in five, though small ones can be far off."}, "notes": ["The gradients are for atoms at rest. Vzz is the tensor's principal value of largest size. A coupling is the size of eQVzz/h, for the isotope's tabulated quadrupole moment Q (Stone, IAEA, INDC(NDS)-0833, 2021)."], "caution": "Some of these results are doubtful; see the notes after them.", "values": {"sites": {"Zr": {"Vzz_1e21_V_per_m2": 3.82, "asymmetry": 0.72, "Vzz_axis": "along a", "isotope": "91Zr", "quadrupole_coupling_size_MHz": 16.3, "highest_NQR_line_MHz": 4.51}, "Rh": {"Vzz_1e21_V_per_m2": -2.71, "asymmetry": 0.55}}}, "structure": {"cell": {"a": 3.218, "b": 10.055, "c": 4.453}, "sites": [["Zr", "4c", 0, 0.1403, 0.25], ["Rh", "4c", 0, 0.4067, 0.25]], "relaxed_in": "r²SCAN", "starting_structure": "a calculated one from the Alexandria database"}, "ground_state": {"method": "r²SCAN", "program": "dft", "energy_above_hull_meV_per_atom": 20, "magnetic_order": "none"}, "notes_on_the_results": {"notes": ["At Rh, a coarser mesh of k-points may change the gradient by up to a quarter, or by 0.04 × 10²¹ V/m² where it is small.", "The remaining notes are on the crystal's structure and ground state.", "The crystal's relaxation began in space group P2_1/m with 4 atoms in the primitive cell, and ended within 0.03 Å of the higher symmetry of space group Cmcm.", "The crystal lies 20 meV per atom above another structure of this formula, one from the Materials Project in space group Pnma."]}, "run_times": {"this_property": ["r²SCAN single point with electric field gradients, 2 runs (4 atoms): 36 s (5,200 k-points) and 44 s (13,600 k-points) on 16 vCPUs (Intel Xeon)."]}}